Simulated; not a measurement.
{"formula": "Y4SnAsSe2", "space_group": "P2/m", "property": "Mössbauer parameters", "of": {"nucleus": "119Sn"}, "method": {"name": "r²SCAN+rVV10", "program": "dft", "known_error": "In our tests its isomer shifts missed 27 measured ones by 0.12 mm/s on average, and its splittings were typically a quarter off, and too large for tin(II)."}, "notes": ["The parameters are for atoms at rest. Velocities are for the γ ray of 23.87 keV. The splitting has the sign of eQVzz, for the excited level's tabulated quadrupole moment Q of −132 mb (Stone, IAEA, INDC(NDS)-0833, 2021).", "The isomer shift is against CaSnO₃ or SnO₂, from the density at the nucleus by a straight line that is fitted to the measured shifts of 27 sites. How well it ranks similar crystals hasn't been tested.", "Spin–orbit coupling is left out, which can move the gradients at and beside Sn. In our tests it moved some heavy elements' by next to nothing, and Bi's in Bi₂Se₃ by over half."], "values": {"sites": {"Sn": {"isomer_shift_mm_per_s": 1.9, "quadrupole_splitting_mm_per_s": 0.09, "Vzz_1e21_V_per_m2": -1.01, "asymmetry": 0.39, "Vzz_axis": "at 24° to its shortest bond (to Y)"}}}, "structure": {"cell": {"a": 7.206, "b": 4.16, "c": 7.237, "beta": 109.47}, "sites": [["Y", "2m", 0.2422, 0, 0.7415], ["Y", "2n", 0.2489, 0.5, 0.2563], ["Sn", "1a", 0, 0, 0], ["As", "1f", 0, 0.5, 0.5], ["Se", "1e", 0.5, 0.5, 0], ["Se", "1g", 0.5, 0, 0.5]], "relaxed_in": "r²SCAN+rVV10", "starting_structure": "a calculated one from the Alexandria database"}, "ground_state": {"method": "r²SCAN+rVV10", "program": "dft", "energy_above_hull_meV_per_atom": 24, "magnetic_order": "none"}, "notes_on_the_results": {"notes": ["At Sn, a coarser mesh of k-points changes the quadrupole splitting by 0.02 mm/s.", "By Löwdin's projections, Sn's valence shell holds 1.34 s and 3.37 p electrons, of which the p orbital along the axis of Vzz holds 1.13 electrons, and the two across it 1.12 each on average. These counts move charge from anions to cations, so they compare only between sites with like neighbours, and to about 0.03 electron. In our tests an imbalance of under 0.2 electron followed the gradient poorly. In a few test crystals an s electron was worth about +3.6 mm/s of shift, and a p electron −0.4."]}, "run_times": {"this_property": ["r²SCAN+rVV10 single point with electric field gradients, 2 runs (8 atoms): 19 s (972 k-points) and 33 s (1,920 k-points) on 16 vCPUs (AMD EPYC).", "r²SCAN+rVV10 single point (8 atoms, 420 k-points): 15 s on 16 vCPUs (AMD EPYC).", "Together these used 18 vCPU-minutes."]}}